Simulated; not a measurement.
{"formula": "LaSc2Se4", "space_group": "Cmcm", "property": "plasma frequency and Fermi velocity", "method": {"name": "r²SCAN", "program": "The DFT code and BoltzTraP2 26.3.1", "known_error": "In our tests on 28 metals, its plasma frequencies missed the measured ones by 13% in the median and were mostly too high, most of all in the magnets Fe and FeSn, at 1.7 and 2.6 times the measured."}, "notes": ["BoltzTraP2 interpolated the bands from 124 irreducible k-points. The sums over the Fermi surface are at 300 K, without spin–orbit coupling. The plasma frequency is Drude's, unscreened. All electrons are taken to have one mean free path λ, which isn't calculated. Correlations that make electrons heavier are left out."], "values": {"plasma_frequency_eV": 2.08, "rms_fermi_velocity_1e5_m_per_s": 3.23, "resistivity_times_mean_free_path_1e-16_ohm_m2": 40.9, "lowest_plasma_frequency_eV": 1.4, "highest_plasma_frequency_eV": 2.98, "resistivity_times_mean_free_path_along_best_axis_1e-16_ohm_m2": 22.5, "resistivity_times_mean_free_path_along_worst_axis_1e-16_ohm_m2": 80.8}, "structure": {"cell": {"a": 3.981, "b": 12.804, "c": 13.352}, "sites": [["La", "4c", 0, 0.1192, 0.25], ["Sc", "8f", 0, 0.3713, 0.0624], ["Se", "4a", 0, 0, 0], ["Se", "4c", 0, 0.4449, 0.25], ["Se", "8f", 0, 0.2688, 0.6146]], "relaxed_in": "r²SCAN", "starting_structure": "a calculated one from the Alexandria database"}, "ground_state": {"method": "r²SCAN", "program": "dft", "energy_above_hull_meV_per_atom": 8, "magnetic_order": "none"}, "notes_on_the_results": {"notes": ["The plasma frequency is 2.98 eV along a, 1.44 along b and 1.40 along c, with a root mean square of 2.08. On their own k-mesh, these sums have 0.38 states per eV and atom at the Fermi level.", "The resistivity times λ is 22.5 × 10⁻¹⁶ Ω m² along a, 60.3 along c and 80.8 along b, with a harmonic mean of 40.9."]}, "run_times": {"this_property": ["r²SCAN single point with band energies, 3 runs (14 atoms, 180 k-points): from 13 s (bands at 54 k-points) to 40 s (bands at 320 k-points) on 16 vCPUs (AMD EPYC), summing to 79 s.", "BoltzTraP2, band interpolation and Boltzmann transport, 2 runs (14 atoms, 6 bands): 2 s (54 irreducible k-points) and 2 s (124 irreducible k-points) on 4 vCPUs (Intel Xeon).", "Together these used 21 vCPU-minutes."]}}